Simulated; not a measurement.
{"formula": "La2Zn2O5", "space_group": "Pnma", "property": "point defect", "of": {"defect": "interstitial La"}, "method": {"name": "r²SCAN supercell at one k-point, searched from several starting structures in PBEsol, relaxed in VASP, given its energies by single points in our DFT code, corrected for its size, and set against HSE06's band edges", "program": "VASP 6.6.1 for the supercells' structures, with our DFT code for their energies, our DFT code for the band edges and the permittivity, and pydefect 0.10.1 for the correction", "known_error": "This sort of defect wasn't checked systematically, but donors' levels deeper than 0.1 eV were 0.4 eV from measured ones on average, and anion vacancies' 0.6 eV; formation energies were 0.5 eV off for Schottky and Frenkel pairs, nearly all in halides, and a like calculation of neutral oxygen vacancies was 0.8 eV off. All those tests but the oxygen vacancies' had VASP's energies for the supercells, and not our DFT code's. The cells weren't relaxed again in our DFT code, which would usually change the energies only slightly."}, "notes": ["Charges from +3 to +1 were calculated, in a supercell of 144 atoms whose images lie 11.4 Å apart. There, at one mean-value k-point, away from Γ, VASP relaxed seven defect structures with PBEsol, and then, with r²SCAN, the best at each charge that the defect held. A relaxation stops, often at its first step in the second functional, once it is predicted to gain under 4 meV more in the first or 8 meV in the second, and that gain is counted. One that runs out of steps may have up to 50 meV left. The size correction (after Kumagai and Oba) uses a static permittivity of 23 to 27 by axis.", "Where La has a partly filled d or f shell, its levels are less sure, since r²SCAN misplaces such a shell.", "Only its likeliest places were calculated, so a lower one may have been missed. Only the nearest neighbours are listed, so longer bonds may be left out. HSE06 often makes so wide a gap too narrow, by a few tenths of an eV or, in the widest, by over 2 eV, so levels may lie further from one edge or both than is given, and one just inside the true gap may be missed. The edges' error also passes into the formation energies of charged states, and of those with a shallow or localised carrier.", "The remaining notes are on the crystal's structure and ground state.", "The gap of an oxide of Zn, Cd, In or tetravalent Sn in r²SCAN is often half the real one."], "caution": "Some of these results are doubtful; see the notes after them.", "values": {"host_band_gap_eV": 3.4, "stable_charges": [3, 2], "further_charges_may_be_stable": true, "transition_levels": [{"charges": "+3/+2", "above_valence_band_eV": null, "below_conduction_band_eV": null}], "formation_energy_with_fermi_level_at_valence_band_top_eV": {"+3": -0.89, "+2": null}, "formation_energy_with_fermi_level_in_mid_gap_eV": 4.2, "growth_for_these_energies": {"favours_the_defect": "most", "chemical_potentials_from_elements_at_0_K_eV": {"La": -4.3}, "in_equilibrium_with": ["the phases into which the crystal would decompose, in its place", "elemental Zn", "solid La₂O₃ from the Materials Project", "solid ZnO from the Materials Project"]}, "opposite_growth": {"chemical_potentials_from_elements_at_0_K_eV": {"La": -7.56}, "in_equilibrium_with": ["the phases into which the crystal would decompose, in its place", "O₂ gas at 1000 K and 1 bar", "solid La₂O₃ from the Materials Project"], "adds_to_formation_energy_eV": 3.26}, "unpaired_electrons": {"+3": 0, "+2": 1}}, "structure": {"cell": {"a": 5.545, "b": 15.868, "c": 5.682}, "sites": [["La", "8d", 0.0288, 0.1133, 0.4882], ["Zn", "4a", 0, 0, 0], ["Zn", "4c", 0.0439, 0.25, 0.9487], ["O", "4c", 0.399, 0.25, 0.8775], ["O", "8d", 0.0353, 0.6415, 0.9189], ["O", "8d", 0.2143, 0.5174, 0.2878]], "relaxed_in": "r²SCAN", "starting_structure": "a calculated one from the Alexandria database"}, "ground_state": {"method": "r²SCAN", "program": "our DFT code", "energy_above_hull_meV_per_atom": 52, "magnetic_order": "none"}, "notes_on_the_results": {"notes": ["Aligned by the mean electrostatic potential, HSE06's valence-band top lies 0.85 eV below r²SCAN's, and its conduction-band bottom 0.28 eV above r²SCAN's, whose gap is 2.26 eV with the supercell's settings. Unless it is said below, a deep level stays put while those edges move, so its depth changes by that edge's shift.", "The formation energies and levels are from single points in our DFT code with r²SCAN, at the same k-point, on the structures that VASP relaxed: the perfect cell's and the defect's at a charge of +3, and also as the trapped electron distorts it. The elements' energies are our DFT code's too, as the chemical potentials are. The structures, the spins, the orbitals that decide which states count, the band masses and the relaxation that follows a capture are VASP's. So are r²SCAN's own gap and band edges above.", "It isn't known whether the defect can turn negative.", "At a charge of +3, it has 6 O at 2.30 to 2.52 Å, and one Zn atom has moved 1.2 Å away from it. At a charge of +2 the defect has the localised electron. 33% of its orbital is on one Zn, with 33% in all on four O and 18% in all on two La nearby. The Zn's 4 bonds to O, of 1.92 to 2.04 Å, lengthen by between 0.00 and 0.94 Å. The Zn moves 0.34 Å relative to those neighbours.", "These energies put the crystal 52 meV per atom above its competing phases of other formulas, so it is taken as level with them, which narrows the chemical potentials' range or fixes them. From its element at 0 K, whatever else that would form, it costs 4.30 eV less.", "The following capture's numbers are only for information, and aren't settled, since the energy of one of its two charges isn't. At a charge of +2 the defect can capture a hole from the valence-band top, which frees 2.85 eV. The atoms then move, by 13.7 amu^½ Å in mass-weighted distance, and give 2.14 eV to phonons, so the emission peaks at 0.71 eV. Of that relaxation, 0.30 eV is the correction for the cell's size, mostly for the ions' polarisation beyond it. The motion and its forces are only those within the cell. By the forces that set off that motion, the phonons' mean energy is 36 meV, and so the Huang–Rhys factor is 60. That makes the band 0.65 eV wide at half its height in the cold, and 0.84 eV at 300 K. The two states' parabolas cross 0.06 eV up, which is the classical barrier to capture without light. Any error in HSE06's gap passes into these energies.", "At a charge of +2 the electron is loosely trapped. In our tests such ones came out up to 1.1 eV deeper than in HSE06, so that charge's energy and levels aren't settled. Whether a charge more negative than +2 is stable isn't known, since that turns on an energy that this method can't give.", "These numbers aren't settled, and are only for information. With the Fermi level at the valence-band top, the formation energy came out at 1.95 eV at a charge of +2, 5.31 eV or less at +1 and 8.70 eV or less at 0. A bound isn't a run's energy, but that of the next charge with a weakly bound carrier added. A localised carrier's energy is from an orbital of the distorted cell without it, and moves with its band edge from r²SCAN to HSE06. Counted from the valence-band top, the runs put the level (+3/+2) at 2.85 eV.", "O₂ is taken as no richer than at 1000 K and 1 bar, and all else is at 0 K. With the Fermi level less than 0.30 eV above the valence-band top its energy is below zero, so it would form until it had pushed the Fermi level back. No growth is in equilibrium with so unstable a crystal. Its own atoms' chemical potentials are on average 0.05 eV higher than those that are used, and one element's may be many times that, which would shift the formation energies, but not the levels."]}, "run_times": {"this_property": ["Our DFT code, r²SCAN single point (36 atoms, 18 k-points): 64 s on 4 vCPUs (AMD EPYC 7R43).", "Our DFT code, HSE06 single point (36 atoms, 18 k-points): 6.5 min on 16 vCPUs (AMD EPYC).", "Our DFT code, r²SCAN single point with band energies (36 atoms, 36 k-points, bands at 4 k-points): 33 s on 4 vCPUs (Intel Xeon 6975P-C).", "Our DFT code, r²SCAN DFPT Γ-point phonons, permittivity and Born charges with their ground state (36 atoms, 32 k-points, further k-points of its own for the field's response): 10 s on one H100 GPU.", "pydefect, finite-size charge corrections, 18 runs: 2 to 12 s each on 4 vCPUs, summing to 86 s.", "Our DFT code, r²SCAN single point, 3 runs (1 k-point): from 49 s to 52 s (both of those: 145 atoms, charged cell) on 4 vCPUs (Intel Xeon), summing to 2.5 min.", "Our DFT code, r²SCAN single point with band energies (36 atoms, 36 k-points, bands at 14 k-points): 28 s on 4 vCPUs (Intel Xeon).", "Its runs, timed or not, include those on the perfect crystal, and any on an element, but not those behind its hull of competing phases."]}}